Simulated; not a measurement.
{"formula": "ZnFeO(PO4)", "space_group": "Cc", "property": "Bader charges", "method": {"name": "r²SCAN+U (U = 2.5 eV on Fe), with Bader's analysis of the density", "program": "our DFT code", "known_error": "In our tests on over 100 crystals, our DFT code's and VASP's mean charges of an element differed by 0.01 e in the median, and by about 0.3 e at most, in perchlorates, where our DFT code's match a calculation with all the electrons."}, "notes": ["Sites are numbered by element in the order of the structure's list, and are given only where an element's atoms differ by 0.05 e or more.", "A Bader charge is not an oxidation state: in a salt it's usually smaller, and in an alloy it also counts how the atoms share the space.", "Our own script averages the atoms' charges, and gives any maximum of the density on a bond between two like atoms of a non-metal or metalloid to those atoms.", "The remaining notes are on the crystal's structure and ground state.", "In our tests on oxides, the gap in r²SCAN with a U missed measured ones by 0.5 eV on average, and was about as often too wide as too narrow.", "r²SCAN+U can choose the wrong magnetic order, or give one to a crystal that really has none."], "structure": {"cell": {"a": 7.364, "b": 8.032, "c": 7.07, "beta": 117.69}, "sites": [["Zn", "4a", 0, 0.188, 0], ["Fe", "4a", 0.002, 0.495, 0.2713], ["P", "4a", 0.0026, 0.1402, 0.5211], ["O", "4a", 0.0026, 0.4178, 0.02], ["O", "4a", 0.0229, 0.2494, 0.355], ["O", "4a", 0.1828, 0.0135, 0.6232], ["O", "4a", 0.3208, 0.4847, 0.9152], ["O", "4a", 0.4831, 0.2532, 0.1913]], "relaxed_in": "r²SCAN+U (U = 2.5 eV on Fe)", "starting_structure": "a calculated one from the Materials Project"}, "values": {"mean_charges_e": {"Zn": 1.39, "Fe": 2.02, "P": 3.87, "O": -1.45}, "charges_of_unlike_sites_e": {"O1": -1.21, "O2": -1.53, "O3": -1.5, "O4": -1.5, "O5": -1.53}, "mean_basin_volumes_Å3": {"Zn": 10.8, "Fe": 7.6, "P": 2.9, "O": 14.3}}, "ground_state": {"method": "r²SCAN+U", "program": "our DFT code", "energy_above_hull_meV_per_atom": 38, "magnetic_order": "antiferromagnetic"}, "notes_on_the_results": {"notes": ["The remaining notes are on the crystal's structure and ground state.", "The crystal's relaxation began in space group P1 with 16 atoms in the primitive cell, and ended within 0.03 Å of the higher symmetry of space group Cc."]}, "run_times": {"this_property": ["Our DFT code, r²SCAN+U single point with Bader charges (32 atoms, 120 k-points, spin-polarised): 87 s on 16 vCPUs (AMD EPYC)."]}}